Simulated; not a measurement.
{"film": "amorphous In–Ga–Zn oxide (In:Ga:Zn = 3:1:2)", "defect": "one H in an oxygen vacancy", "method": "Plane-wave PAW DFT in VASP 6.6.1, with the potentials In_d, Ga_d_GW, Zn, O and H, at 450 eV, in a periodic amorphous cell of about 72 metal atoms, made self-consistent at the one k-point (¼, ¼, ¼). Each run begins with a rough one in PBEsol, which in a charged cell gives a BRMIX warning, as it starts from neutral atoms. Every run is a single point at a structure that r²SCAN relaxed in our DFT code, in a cell that a learned potential had quenched. A defect's structure is a minimum from a search about one site. It needn't be the lowest there, nor its charge the stable one. The cell has one defect for about 100 O, and a uniform background cancels any charge. Its O are matched to the perfect film's by the least movement, which also names any vacant site, and a distance from the defect is from the nearest of that site and its H. r²SCAN and LAK are meta-GGAs, and HSE06 is a screened hybrid. A quadrupole coupling, as NMR sees it, is C_Q = eQV_zz/h, where V_zz is the largest principal value in size of the electric field gradient at the nucleus, with the atoms at rest and no spin. η is that tensor's asymmetry, from 0 to 1, and near 1 the sign of C_Q means little. Q is 2.85783 for ²H, −25.58 for ¹⁷O, 772 for ¹¹⁵In, 107 for ⁷¹Ga and 122 for ⁶⁷Zn, in mb (Pyykkö, Mol. Phys. 116, 1328, 2018), the last good to 8%. The cores are frozen, so their polarisation is left out. The atoms described are any H, any hydroxyl's O, the nearest metal to any H on metal and, where electrons are trapped, the nearby metal or pair of metals whose spheres gain most s electrons in r²SCAN. Beside an H, those must also match the metals that hold the electrons in our DFT code. If that leaves no O or no metal, the most changed one is added, which is that within 4 Å whose 1s level the defect moves most, up or down. In, Ga and Zn count as bonded to O within 2.65, 2.35 and 2.5 Å, and to H within 2.45, 2.2 and 2.25, and H to O within 1.3.", "film's_making": "The film is modelled by 7 cubic, periodic and stoichiometric cells of 168 atoms, with no surface and no hydrogen of their own. A learned potential cooled each from a melt, at 10 K/ps from 1,900 to 700 K, at no pressure. 1 more of this film's cells was dropped for beginning to crystallise. r²SCAN relaxed the cells to zero pressure, though a cube keeps a shear stress of about 1 GPa, and aged them: it put a vacancy (neutral, and +2) or a proton at each O, or a hydride beside each metal atom, relaxed, undid that and relaxed again, and kept any form that was over 0.04 eV lower with no O–O or metal–metal bond. A wider search can still find lower ones. A sputtered or ALD film isn't made so, and its structure may differ.", "known_errors": "Against PySCF's r²SCAN with all electrons in 11 small molecules, the gradients at In, Ga and Zn were on average 10 to 12% too small with the usual potentials, and 2 to 4% with semicore ones, which free the next s and p shells. With either they were about 4% too small at O, and 3% too large at H. In four cells of amorphous InGaZnO₄, semicore potentials raised In's by 10%, Ga's by 9% and Zn's by 4%. No value here is corrected for that. In five defects' cells with the usual potentials, a cutoff of 600 eV or four k-points moved an element's in r²SCAN by under 1% on average. No larger cell was tried, and no second code has repeated a film.", "lab_check": "Against seven measured couplings of Zn, Ga and O in crystalline oxides and hydroxides, r²SCAN's median miss was 20%, which misses our bar of 15%, LAK's 20% and HSE06's 18%. r²SCAN's were 20 to 26% too small at three Ga, 43% at the one Zn, and up to 17% too large at three O. With semicore potentials, which we tried afterwards, its median miss was 18%. We found none at In or H, or in a film.", "series": "Quadrupole couplings: single H atoms in oxygen vacancies in amorphous In–Ga–Zn oxide (In:Ga:Zn = 3:1:2)", "cell": {"name": "cell 2, site 143", "atoms_with_no_defect": "In36 Ga12 Zn24 O96", "side_Å": 12.87, "film's_density_g/cm³": 6.19}, "charge": "−1", "hydrogen_is": "H on metal", "metals_about_the_vacant_site_in_the_perfect_film": "In3Zn", "atoms_within_4_Å_of_the_defect_or_described_below,_by_their_numbers_in_this_cell,_xyz_in_Å": "the vacant site: -0.83 -1.04 0.65; H 167: 0.00 0.00 0.00; O 109: -1.73 -0.91 1.77; Zn 71: -0.20 -1.39 -0.93; In 22: -1.51 0.95 0.41; O 117: -1.67 -2.60 -0.88; In 26: -1.96 -3.07 1.17; In 32: -0.03 -0.60 2.95; O 80: -0.21 -0.29 -2.49; O 72: 1.76 -0.06 1.85; O 94: 1.77 -1.90 -0.73; In 29: 2.76 0.00 -0.14; O 103: 1.95 1.72 -0.97; O 88: -0.58 1.46 2.37; Zn 56: 0.91 1.34 -2.54; O 114: -1.03 2.95 -0.14; O 118: 0.09 -4.02 1.25; O 155: -2.83 0.43 -1.39; Zn 65: 1.34 1.85 2.28; O 82: -3.98 -2.14 0.87; In 33: -3.80 -0.53 2.34; In 28: -3.61 -1.78 -1.40; O 123: -3.53 1.28 0.99; Zn 49: 1.24 -3.83 -0.24; O 150: 0.71 -2.37 3.90; In 24: -2.01 0.52 -3.41; In 30: 1.42 3.71 -0.41; In 4: -2.19 -2.97 3.98", "about_this_form": ["A wider search in r²SCAN has since found a lower form at this site and charge.", "In r²SCAN this form's highest filled level lies over the conduction edge or within 0.3 eV of it, so in a larger cell the band may take its electrons.", "Its H is bonded as at charge +1, and metals nearby trap the two further electrons. Except in Ga-rich films with no In, such forms nearly always lie over their site's form at +1 in HSE06, even with the Fermi level at the conduction edge."], "nuclei": [{"nucleus": "²H of atom 167", "is": "an H on metal", "neighbours_(and_how_many_O_each_metal_has)": "Zn at 1.68 Å (3 O), In at 1.83 Å (5 O); nearest O at 2.51 and 2.55 Å", "C_Q_MHz": {"r²SCAN": 0.055, "LAK": 0.057, "HSE06": 0.057}, "η": {"r²SCAN": 0.58, "LAK": 0.59, "HSE06": 0.59}}, {"nucleus": "¹⁷O of atom 109", "is": "the most changed O within 4 Å", "neighbours_(and_how_many_O_each_metal_has)": "In at 2.10 Å (5 O), In at 2.18 Å (6 O), In at 2.25 Å (5 O), In at 2.32 Å (5 O)", "from_the_defect_Å": 1.45, "in_the_perfect_film": "In at 2.08 Å (5 O), In at 2.17 Å (6 O), In at 2.19 Å (6 O), In at 2.23 Å (6 O)", "moved_from_there_Å": 1.41, "in_the_perfect_film_in_r²SCAN": {"C_Q_MHz": 1.13, "η": 0.52}, "C_Q_MHz": {"r²SCAN": -2.9, "LAK": -2.83, "HSE06": -3.08}, "η": {"r²SCAN": 0.91, "LAK": 0.91, "HSE06": 0.93}}, {"nucleus": "⁶⁷Zn of atom 71", "is": "the nearest metal to an H on metal", "neighbours": "O at 1.90, 1.91 and 2.04 Å; H at 1.68 Å; nearest metal Zn at 2.92 Å", "from_the_defect_Å": 1.68, "in_the_perfect_film": "O at 1.90, 1.94, 2.02 and 2.02 Å; nearest metal Zn at 2.83 Å", "moved_from_there_Å": 0.3, "in_the_perfect_film_in_r²SCAN": {"C_Q_MHz": -14.7, "η": 0.96}, "C_Q_MHz": {"r²SCAN": -19.1, "LAK": -19.3, "HSE06": -19.7}, "η": {"r²SCAN": 0.77, "LAK": 0.77, "HSE06": 0.75}}, {"nucleus": "¹¹⁵In of atom 4", "is": "a metal with a share of the trapped electrons", "neighbours": "O at 2.05, 2.10 and 2.23 Å; nearest metal In at 2.82 Å", "from_the_defect_Å": 4.08, "in_the_perfect_film": "O at 2.01, 2.08, 2.12, 2.15 and 2.22 Å; nearest metal Ga at 3.06 Å", "moved_from_there_Å": 0.8, "s_electrons_gained_in_r²SCAN": 0.2, "in_the_perfect_film_in_r²SCAN": {"C_Q_MHz": -262, "η": 0.2}, "C_Q_MHz": {"r²SCAN": -296, "LAK": -315, "HSE06": -324}, "η": {"r²SCAN": 0.91, "LAK": 0.84, "HSE06": 0.86}}, {"nucleus": "¹¹⁵In of atom 26", "is": "a metal with a share of the trapped electrons", "neighbours": "O at 2.12, 2.16, 2.25, 2.25 and 2.26 Å; nearest metal In at 2.82 Å", "from_the_defect_Å": 2.38, "in_the_perfect_film": "O at 2.14, 2.18, 2.21, 2.23, 2.24 and 2.24 Å; nearest metal Zn at 3.00 Å", "moved_from_there_Å": 0.21, "s_electrons_gained_in_r²SCAN": 0.07, "in_the_perfect_film_in_r²SCAN": {"C_Q_MHz": 137, "η": 0.77}, "C_Q_MHz": {"r²SCAN": 173, "LAK": 178, "HSE06": 185}, "η": {"r²SCAN": 0.74, "LAK": 0.83, "HSE06": 0.78}}], "other_atoms_within_4_Å": {"columns": "the atom (and its neighbours), its distance from the defect in Å, C_Q in MHz in the perfect film in r²SCAN, the same here in r²SCAN, LAK and HSE06, and η here in r²SCAN", "rows": ["In 22 (5 O and 1 H, was 5 O) 1.83 189 -196 -197 -202 0.61", "O 117 (In2Zn, was In2GaZn) 2.34 1.93 -2.50 -2.40 -2.56 0.89", "In 32 (5 O, was 6 O) 2.47 -141 -91 -91 -97 0.64", "O 80 (In2Zn2) 2.51 -1.85 -1.68 -1.64 -1.72 0.35", "O 72 (In2Zn2) 2.55 3.45 3.53 3.35 3.69 0.56", "O 94 (In2Zn2) 2.69 3.99 4.37 4.08 4.60 0.21", "In 29 (5 O) 2.76 -207 -236 -234 -252 0.20", "O 103 (In2Zn) 2.77 5.39 5.72 5.32 5.97 0.83", "O 88 (In3Zn2, was In3Zn) 2.85 1.70 -1.51 -1.47 -1.58 0.60", "Zn 56 (4 O) 3.01 -15.8 -17.4 -17.7 -18.1 0.78", "O 114 (In3Zn, was In2Zn) 3.13 3.25 2.47 2.26 2.64 0.60", "O 118 (In2Zn2) 3.18 -2.43 1.56 -1.39 1.63 0.96", "O 155 (In4) 3.18 1.55 1.78 1.81 1.76 0.85", "Zn 65 (4 O) 3.23 30.2 27.2 27.7 27.4 0.13", "O 82 (In4) 3.34 -2.31 -1.71 -1.58 -1.89 0.39", "In 33 (6 O) 3.46 177 245 244 258 0.19", "In 28 (6 O) 3.53 -67 92 92 99 0.24", "O 123 (In3Zn) 3.58 -1.85 -1.19 1.24 -1.26 0.99", "Zn 49 (4 O) 3.58 -26.7 -26.0 -26.3 -27.0 0.62", "O 150 (InGaZn) 3.83 5.10 4.91 4.67 5.17 0.94", "In 24 (6 O) 3.99 61 59 59 62 0.06", "In 30 (5 O, was 4 O) 3.99 -208 -207 -205 -218 0.51"]}, "run_times": ["r²SCAN ground state, with core levels and field gradients, in VASP, 2 runs (168 atoms): 549 to 634 s each on 16 vCPUs (AMD EPYC, Intel Xeon).", "LAK ground state, with core levels and field gradients, in VASP (168 atoms): 808 s on 16 vCPUs (Intel Xeon).", "HSE06 ground state, with core levels and field gradients, in VASP (168 atoms): 3,428 s on 16 vCPUs (Intel Xeon)."]}